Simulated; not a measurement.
{"formula": "PtSn4", "space_group": "Ccce", "property": "Seebeck coefficient against doping and temperature", "of": {"carriers": "holes"}, "method": {"name": "Boltzmann equation at a constant relaxation time, on HSE06's bands with spin–orbit coupling, as our own script fitted them to its levels and r²SCAN's", "program": "The DFT code and BoltzTraP2 26.3.1", "known_error": "In our tests on five undoped semimetals at 300 K, it had the wrong sign in two, and missed the measured coefficients by 8 to 79 μV/K, while it gave another, Fe₂VAl, a false gap of about 1 eV. In later tests with the DFT code on ScAs and WSi₂, whose bands overlap by over 1 eV, it had the right signs, and missed their small coefficients by up to 7 μV/K. Our only test on a doped crystal whose bands overlap by over 0.1 eV in r²SCAN was Cu₃SbSe₄, which is really a semiconductor, and there it missed measured coefficients by up to 370 μV/K."}, "notes": ["Each mass is that of one parabolic band with as many holes and the same conductivity or Seebeck coefficient. Those are of the holes alone, and count the undoped crystal's own among them.", "The values without an axis are for grains of all orientations side by side.", "While one sign of carrier conducts, the coefficient depends on how the relaxation time changes with energy, and not on its length. The second set of values has scattering in proportion to the density of states, which in doped crystals missed measurements by more, nearly always falling short, and sometimes had the wrong sign. Among undoped semimetals it had the measured sign in CoSi, NbP, NbAs, TaAs and ScAs, but on r²SCAN's bands not in Fe₂VAl.", "Doping only moves the Fermi level in the static crystal's bands, which is crude at 10²¹ per cm³. Phonon drag and polarons are left out, and whether the crystal can be so doped or so heated isn't calculated.", "The remaining notes are on the crystal's structure and ground state.", "r²SCAN puts grey tin, the reference for Sn, about 0.1 eV per atom too far below white tin, the metal (against the real difference in Mehl et al., arXiv:2010.07168). So a metal's formation energy can be about 0.1 eV too high for each Sn atom, as our fit to measured intermetallics also finds, with a wide scatter. That changes its energy above the hull only where elemental Sn is a competing phase."], "caution": "Some of these results are doubtful; see the notes after them.", "structure": {"origin_choice": 2, "cell": {"a": 6.464, "b": 11.515, "c": 6.435}, "sites": [["Pt", "4a", 0, 0.25, 0.25], ["Sn", "16i", 0.1679, 0.1241, 0.5848]], "relaxed_in": "r²SCAN", "starting_structure": "a measured one from the Crystallography Open Database"}, "values": {"seebeck_coefficient_microvolt_per_K": null}, "ground_state": {"method": "r²SCAN", "program": "dft", "energy_above_hull_meV_per_atom": 43, "magnetic_order": "none"}, "notes_on_the_results": {"notes": ["The interpolation misses further points by about 21 meV, which is more than our check allows. So the figures are only a guide, and aren't counted as this crystal's values.", "The bands are r²SCAN's, corrected by a fit to HSE06's own levels at 50 k-points. Near the edges the fit misses a point that is left out of it by about 8 meV, on average.", "The bands have an overlap of 0.97 eV, against an overlap of 0.84 eV in r²SCAN with spin–orbit coupling. A narrow gap or an overlap can change much with the method, and these results with it.", "Within 0.3 eV of their top, the valence bands have maxima at a point near k = (0.33, 1, 0.38) (4 valleys) and at a point near k = (0, 0, 0.28) (2 valleys, 0.20 eV lower). Here k is in the reciprocal axes of the conventional cell. Valleys with a barrier of under 15 meV between them count as one.", "BoltzTraP2 interpolated the bands from 752 k-points that symmetry leaves distinct, and misses further points in and around the overlap by about 21 meV.", "If the real crystal has a gap, even HSE06 may leave it too narrow or closed, since the structure was relaxed without one, which can move the bonds that set it.", "The undoped crystal's own electrons and holes change the coefficient by 10 μV/K or more up to 10²¹ per cm³ at 300 K, up to 10²¹ at 600 K and up to 10²¹ at 900 K, and the second set's often at heavier doping and lower temperature too. Those values, of which some even have their sign reversed, hang on the overlap, and on giving electrons and holes the same relaxation time.", "The undoped values hang on the overlap, and the coefficient above all on the assumption that electrons and holes have the same relaxation time. At 300 K the two sets disagree even in its sign, so the bands alone don't settle it.", "The highest power factor is sought among the dopings of 10¹⁷ to 10²¹ per cm³ that give the coefficient the carriers' own sign, and leave the Fermi level within 0.5 eV of the overlap. At 300, 600 and 900 K it is still rising at one of those limits. At 300, 600 and 900 K its coefficient is under 100 μV/K in size, so the carriers' own conduction of heat would leave a poor thermoelectric."]}, "run_times": {"this_property": ["r²SCAN+SOC single point with band energies, 13 runs (10 atoms, 240 k-points): from 23 s (bands at 8 k-points) to 45 s (bands at 86 k-points) on 16 vCPUs (AMD EPYC), summing to 7.6 min.", "Gaussian-process model of a hybrid's correction to the bands, 4 runs: 2 to 3 s each on 4 vCPUs (AMD EPYC), summing to 9 s.", "HSE06+SOC single point with band energies, 4 runs (10 atoms, 3×3×3 k-mesh, light settings): from 7.5 min (bands at 9 k-points) to 8.6 min (bands at 12 k-points) on 32 vCPUs (AMD EPYC), summing to 33 min.", "BoltzTraP2, band interpolation and Boltzmann transport (10 atoms, 11 bands, 752 irreducible k-points): 41 s on 4 vCPUs (AMD EPYC).", "BoltzTraP2, band interpolation and search for valleys (10 atoms, 11 bands, 752 irreducible k-points): 29 s on 4 vCPUs (AMD EPYC).", "Together these used 19 vCPU-hours."]}}